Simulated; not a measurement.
{"formula": "LiTlHg2S4", "space_group": "I-42m", "property": "refractive index and optical absorption", "method": {"name": "r²SCAN+rVV10 by independent particles, moved to HSE06's gap, without excitons, local fields, phonons or spin–orbit coupling", "program": "dft", "known_error": "In our tests on 54 crystals with direct gaps over 1.2 eV, it missed the refractive index measured below the gap by 3% on average, while Abbe numbers were about a quarter too high, and absorption near the edge was often only half the measured."}, "notes": ["If p, d or f levels of Tl and Hg form a band edge, spin–orbit coupling mixes them, which can shrink the spread between polarisations.", "The onsets share the error of HSE06's gap. In our tests on 150 semiconductors to which it gave 1 to 4 eV, HSE06 missed the measured gap by 0.3 eV on average, and was up to about 1 eV too narrow in ionic ones.", "The remaining notes are on the crystal's structure and ground state.", "Without spin–orbit coupling, a narrow gap in r²SCAN+rVV10 of a compound of Sb, Te, Hg or Tl can be too wide as well as too narrow."], "caution": "Some of these results are doubtful; see the notes after them.", "structure": {"cell": {"a": 5.802, "c": 11.61}, "sites": [["Li", "2a", 0, 0, 0], ["Tl", "2b", 0, 0, 0.5], ["Hg", "4d", 0, 0.5, 0.25], ["S", "8i", 0.24, 0.24, 0.1198]], "relaxed_in": "r²SCAN+rVV10", "starting_structure": "a calculated one from the Alexandria database"}, "values": {"refractive_index_at_long_wavelengths": 2.64, "electronic_permittivity": 6.96, "refractive_index_at_589_nm": 2.85, "refractive_index_at_589_nm_by_polarisation": {"across c": 2.83, "along c": 2.88}, "birefringence_at_long_wavelengths": 0.01, "birefringence_at_589_nm": 0.046, "abbe_number": null, "onset_of_direct_absorption_at_1_per_μm_eV": 1.36, "onset_above_band_gap_eV": 0.03, "onset_of_direct_absorption_at_10_per_μm_eV": 2.36, "direct_absorption_at_589_nm_per_μm": 8.1, "efficiency_of_an_ideal_solar_cell_0.5_μm_thick_by_direct_absorption_percent": 32.3}, "ground_state": {"method": "r²SCAN+rVV10", "program": "dft", "energy_above_hull_meV_per_atom": 20, "magnetic_order": "none"}, "notes_on_the_results": {"notes": ["Every transition is moved up by 0.59 eV, which makes the least direct gap 1.33 eV, as in HSE06. That is also its band gap.", "The transition across r²SCAN+rVV10's least direct gap, at Γ, is allowed: its Kane energy 2|p|²/m is 3.86 eV, as a mean over polarisations (5.8 across c and 0.00 along c). That is summed over the 2 transitions within about 0.03 eV of the lowest. Another strong transition lies only 0.11 eV higher, and isn't counted.", "Some polarisation reaches 1 per μm at 1.34 eV, and at 1.45 eV all of them do, a spread of 0.11 eV. By axis, it is first reached at 1.34 eV across c and 1.45 eV along c.", "Up to 8 eV, the mean ε₂, smoothed by 0.1 eV, has peaks of 7.4 at 4.2 eV and 4.5 at 5.9 eV.", "Light of 589 nm lies above the direct gap, so the index there is the real part of a complex one, which we haven't tested and which can change fast with the wavelength. The mean index rises by 0.0186 from 656 to 486 nm, for an Abbe number of 99.3, which doesn't count, since the crystal absorbs at or near those wavelengths.", "Sunlight (AM1.5G) offers 35.3 mA/cm² above the band gap of 1.33 eV, of which a film 500 nm thick on a mirror, with no reflection at its front, absorbs 34.0. With only the radiative loss of a perfect absorber with that gap, a film's efficiency would be 32.3%."]}, "run_times": {"this_property": ["HSE06 single point (8 atoms, 75 k-points): 16 s on 16 vCPUs (Intel Xeon).", "r²SCAN+rVV10 single point with independent-particle optics (8 atoms, 200 k-points, 100-point k-mesh for the optics, 77 bands, k·p interpolation between the k-points): 23 s on 4 vCPUs (AMD EPYC).", "r²SCAN+rVV10 single point with independent-particle optics (8 atoms, 200 k-points, 1 k-point for the optics, 13 empty bands): 19 s on 4 vCPUs (AMD EPYC).", "Together these used 7.1 vCPU-minutes."]}}